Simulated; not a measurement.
{"material": "monolayer α-In₂Se₃ (tetrahedral In down) on 1T-TaS₂", "family": "contacts to monolayer semiconductors", "design": {"channel": "tetra-down-In2Se3", "contact": "1T-TaS2", "face": null}, "system": "monolayer α-In₂Se₃ (tetrahedral In down) on 1T-TaS₂", "channel": "α-In₂Se₃ (tetrahedral In down)", "contact": "1T-TaS₂", "contact_structure": "1T", "contact_face": "(0001)", "method": "One unstrained sheet on a slab of the contact, relaxed in r²SCAN+rVV10 by our DFT code, with 0.1 eV of Gaussian smearing, from a structure that the learned potential PET-MAD had chosen and relaxed. The free sheet's HSE06 band edges, with spin–orbit shifts from r²SCAN in VASP, are placed by the electrostatic potential at the sheet's innermost atoms. The values are the cells' weighted mean.", "check_against_measurements": {"summary": "Against published spectra of 18 monolayers on clean conductors (such as those of Bruix et al.), hole barriers were 0.20 eV off (root mean square, and 0.64 at worst), and the change from one channel to another 0.13 eV off, while three monolayer transistors' electron barriers (Xing et al. and Liu et al.) were 0.16 to 0.63 eV under the calculated ones. The change from one contact to another is much less sure: in those spectra it was 0.23 eV off, no better than predicting no change (0.20), and in devices, mostly of thicker flakes that were calculated as one sheet, it was 0.34 eV off against 0.42, a gain that rests on one laboratory's series, with only 5 of 14 large calculated changes measured at half their size or more. One more measured contact gave no result, as its relaxation didn't settle. A later comparison, with one spectrum each of MoSSe, WSSe, PtTe₂, phosphorene, arsenene and PbI₂ (such as that of Sakano et al.), was worse: their hole barriers were 0.38 eV off (0.73 for phosphorene), and a change of channel 0.41 eV, against 0.73 for predicting none. Beyond those, only the dichalcogenides of Mo and W, PtSe₂, InSe and GaSe were compared. The other properties, the metallic compounds and most of the other contacts weren't.", "properties": {"electron barrier": {"bar": "missed, with an error of 0.23 eV in a change of contact in spectra, against 0.20 for predicting no change, though it met the bar in devices and, over all the spectra, for a change of channel", "least_change_taken_as_resolved": "0.45 eV"}, "hole barrier": {"bar": "missed, with an error of 0.23 eV in a change of contact in spectra, against 0.20 for predicting no change, though it met the bar in devices and, over all the spectra, for a change of channel", "least_change_taken_as_resolved": "0.45 eV"}}, "failed": {"a barrier's change between two contacts, against spectra": "an error in a change of 0.23 eV, against a bar of 0.40 and 0.20 for predicting no change, though it beat that against devices"}}, "limits": "This is an ideal, clean and static contact to an undoped sheet, unlike a metal that is evaporated straight onto one. The free sheet's edges are moved rigidly, which leaves out the contact's screening of the gap and the mixing of their states. Barriers read from transistors can be far lower. Only pure Fe, Co and Ni have spin, and no charge density wave is looked for. The sheet can shift one thin slab's work function by up to about 0.3 eV.", "notes": ["its edges are moved with the potential at its middle, so once carriers enter a band that lies on one side, the barriers can be off by about 0.3 eV"], "definitions": "The electron barrier is the sheet's conduction edge less the Fermi level, and the hole barrier the Fermi level less its valence edge. The spacing is between the two facing planes of atoms. The work of separation parts the two without letting either relax.", "free_sheet": {"structure": "α", "lattice_A": [4.028, 4.028], "ionisation_energy_eV": 5.498, "electron_affinity_eV": 3.96}, "values": {"electron_barrier_eV": 1.157, "hole_barrier_eV": 0.38, "work_function_of_slab_underside_eV": 5.192, "vacuum_level_change_on_adding_sheet_eV": 1.293, "rigid_work_of_separation_J_per_m2": 0.254, "spacing_between_outer_planes_A": 3.3}, "cells": [{"contact_thickness": "2 layers", "contact_strains": [-0.0042, -0.0042], "area_A2": 126.45, "weight": 0.897, "values": {"electron_barrier_eV": 1.158, "hole_barrier_eV": 0.379, "work_function_of_slab_underside_eV": 5.188, "vacuum_level_change_on_adding_sheet_eV": 1.298, "rigid_work_of_separation_J_per_m2": 0.256, "spacing_between_outer_planes_A": 3.295}, "largest_force_eV_per_A": 0.029, "structure_from_learned_potential": {"cell_A": [[12.083, 0.0, 0.0], [-6.042, 10.465, 0.0], [0.0, 0.0, 33.361]], "symbols": ["Se", "In", "Se", "In", "Se", "Se", "In", "Se", "In", "Se", "Se", "In", "Se", "In", "Se", "Se", "In", "Se", "In", "Se", "Se", "In", "Se", "In", "Se", "Se", "In", "Se", "In", "Se", "Se", "In", "Se", "In", "Se", "Se", "In", "Se", "In", "Se", "Se", "In", "Se", "In", "Se", "S", "S", "S", "S", "S", "S", "S", "S", "S", "S", "S", "S", "S", "Ta", "Ta", "Ta", "Ta", "Ta", "Ta", "Ta", "Ta", "Ta", "Ta", "Ta", "Ta", "Ta", "S", "S", "S", "S", "S", "S", "S", "S", "S", "S", "S", "S", "S", "S", "S", "S", "S", "S", "S", "S", "S", "S", "S", "S", "S", "S", "Ta", "Ta", "Ta", "Ta", "Ta", "Ta", "Ta", "Ta", "Ta", "Ta", "Ta", "Ta", "Ta", "S", "S", "S", "S", "S", "S", "S", "S", "S", "S", "S", "S", "S"], "positions_A": [[7.123, 6.059, 19.619], [7.118, 8.379, 20.848], [7.153, 8.36, 23.36], [9.177, 7.18, 25.047], [7.16, 6.021, 26.352], [5.101, 9.526, 19.614], [5.094, 11.854, 20.841], [5.136, 11.842, 23.355], [7.16, 10.669, 25.047], [5.145, 9.506, 26.351], [3.079, 13.029, 19.628], [3.098, 15.361, 20.841], [3.126, 15.337, 23.355], [5.146, 14.158, 25.035], [3.136, 12.998, 26.352], [11.168, 6.057, 19.628], [11.154, 8.378, 20.855], [11.182, 8.361, 23.367], [13.203, 7.181, 25.041], [11.192, 6.016, 26.35], [9.14, 9.533, 19.622], [9.136, 11.854, 20.857], [9.171, 11.842, 23.369], [11.189, 10.669, 25.063], [9.172, 9.504, 26.36], [7.124, 13.003, 19.629], [7.132, 15.339, 20.84], [7.158, 15.33, 23.354], [9.172, 14.157, 25.047], [7.156, 12.996, 26.351], [15.194, 6.036, 19.614], [15.176, 8.362, 20.845], [15.209, 8.353, 23.356], [17.23, 7.182, 25.041], [15.217, 6.019, 26.35], [13.17, 9.536, 19.623], [13.158, 11.859, 20.857], [13.192, 11.844, 23.369], [15.217, 10.673, 25.043], [13.209, 9.504, 26.357], [11.148, 13.02, 19.625], [11.157, 15.346, 20.85], [11.186, 15.332, 23.362], [13.203, 14.158, 25.05], [11.187, 12.999, 26.361], [0.064, 0.024, 16.241], [3.28, 0.814, 16.369], [0.955, 3.259, 16.152], [-1.442, 5.657, 16.151], [-3.736, 8.06, 16.285], [6.487, 1.584, 16.369], [4.187, 4.039, 16.291], [1.808, 6.502, 16.242], [-0.492, 8.892, 16.368], [9.767, 2.383, 16.148], [7.414, 4.77, 16.237], [5.11, 7.25, 16.337], [2.787, 9.655, 16.286], [1.616, 1.294, 14.722], [4.669, 2.095, 14.771], [2.482, 4.731, 14.756], [-0.066, 7.208, 14.724], [-2.294, 9.457, 14.769], [7.731, 2.792, 14.723], [5.538, 5.438, 14.746], [3.325, 7.778, 14.748], [0.853, 10.208, 14.769], [-0.931, 3.77, 14.692], [-3.482, 6.241, 14.749], [6.455, 8.536, 14.745], [10.283, 0.321, 14.755], [-0.428, 1.85, 13.286], [2.825, 2.75, 13.246], [0.476, 5.163, 13.283], [-1.93, 7.528, 13.246], [-4.172, 9.922, 13.22], [6.015, 3.491, 13.22], [3.745, 5.948, 13.137], [1.401, 8.347, 13.223], [5.108, 0.276, 13.195], [9.236, 4.284, 13.285], [6.918, 6.725, 13.136], [4.66, 9.09, 13.135], [8.39, 1.019, 13.249], [0.0, 0.0, 10.044], [3.253, 0.805, 10.044], [0.93, 3.22, 10.044], [-1.394, 5.635, 10.044], [-3.718, 8.05, 10.044], [6.506, 1.61, 10.044], [4.183, 4.025, 10.044], [1.859, 6.44, 10.044], [-0.465, 8.855, 10.044], [9.76, 2.415, 10.044], [7.436, 4.83, 10.044], [5.112, 7.245, 10.044], [2.788, 9.66, 10.044], [1.394, 1.342, 8.527], [4.648, 2.147, 8.527], [2.324, 4.562, 8.527], [0.0, 6.976, 8.527], [-2.324, 9.391, 8.527], [7.901, 2.952, 8.527], [5.577, 5.366, 8.527], [3.253, 7.781, 8.527], [0.93, 10.196, 8.527], [-0.93, 3.756, 8.527], [-3.253, 6.171, 8.527], [6.506, 8.586, 8.527], [10.224, 0.537, 8.527], [-0.465, 1.878, 7.0], [2.788, 2.683, 7.0], [0.465, 5.098, 7.0], [-1.859, 7.513, 7.0], [-4.183, 9.928, 7.0], [6.042, 3.488, 7.0], [3.718, 5.903, 7.0], [1.394, 8.318, 7.0], [5.112, 0.268, 7.0], [9.295, 4.293, 7.0], [6.971, 6.708, 7.0], [4.648, 9.123, 7.0], [8.366, 1.073, 7.0]]}, "structure_after_dft": {"cell_A": [[12.083, 0.0, 0.0], [-6.042, 10.465, 0.0], [0.0, 0.0, 33.361]], "symbols": ["Se", "In", "Se", "In", "Se", "Se", "In", "Se", "In", "Se", "Se", "In", "Se", "In", "Se", "Se", "In", "Se", "In", "Se", "Se", "In", "Se", "In", "Se", "Se", "In", "Se", "In", "Se", "Se", "In", "Se", "In", "Se", "Se", "In", "Se", "In", "Se", "Se", "In", "Se", "In", "Se", "S", "S", "S", "S", "S", "S", "S", "S", "S", "S", "S", "S", "S", "Ta", "Ta", "Ta", "Ta", "Ta", "Ta", "Ta", "Ta", "Ta", "Ta", "Ta", "Ta", "Ta", "S", "S", "S", "S", "S", "S", "S", "S", "S", "S", "S", "S", "S", "S", "S", "S", "S", "S", "S", "S", "S", "S", "S", "S", "S", "S", "Ta", "Ta", "Ta", "Ta", "Ta", "Ta", "Ta", "Ta", "Ta", "Ta", "Ta", "Ta", "Ta", "S", "S", "S", "S", "S", "S", "S", "S", "S", "S", "S", "S", "S"], "positions_A": [[7.145, 6.069, 19.514], [7.138, 8.39, 20.748], [7.145, 8.375, 23.257], [9.162, 7.204, 24.942], [7.145, 6.046, 26.251], [5.116, 9.532, 19.492], [5.108, 11.854, 20.746], [5.127, 11.853, 23.255], [7.146, 10.689, 24.948], [5.126, 9.527, 26.249], [3.098, 13.036, 19.516], [3.119, 15.364, 20.749], [3.117, 15.35, 23.258], [5.13, 14.181, 24.935], [3.119, 13.021, 26.252], [11.19, 6.054, 19.521], [11.18, 8.38, 20.755], [11.173, 8.374, 23.263], [13.189, 7.205, 24.933], [11.178, 6.041, 26.249], [9.163, 9.538, 19.513], [9.162, 11.851, 20.772], [9.161, 11.852, 23.279], [11.174, 10.692, 24.959], [9.158, 9.524, 26.263], [7.145, 12.999, 19.532], [7.158, 15.339, 20.748], [7.152, 15.341, 23.256], [9.158, 14.18, 24.95], [7.139, 13.017, 26.255], [15.212, 6.033, 19.496], [15.195, 8.362, 20.736], [15.2, 8.366, 23.246], [17.215, 7.204, 24.931], [15.202, 6.045, 26.25], [13.187, 9.541, 19.503], [13.182, 11.859, 20.76], [13.183, 11.855, 23.268], [15.2, 10.696, 24.935], [13.194, 9.527, 26.255], [11.166, 13.019, 19.528], [11.18, 15.351, 20.752], [11.176, 15.343, 23.26], [13.187, 14.183, 24.946], [11.174, 13.022, 26.263], [0.092, 0.01, 16.174], [3.308, 0.85, 16.293], [0.975, 3.25, 16.166], [-1.405, 5.63, 16.102], [-3.687, 8.024, 16.232], [6.504, 1.628, 16.321], [4.212, 4.028, 16.349], [1.846, 6.441, 16.177], [-0.463, 8.898, 16.255], [9.786, 2.388, 16.067], [7.417, 4.782, 16.281], [5.16, 7.218, 16.28], [2.809, 9.634, 16.14], [1.611, 1.416, 14.666], [4.671, 2.237, 14.711], [2.537, 4.58, 14.701], [-0.019, 7.158, 14.67], [-2.398, 9.475, 14.736], [7.731, 2.919, 14.667], [5.522, 5.298, 14.706], [3.402, 7.618, 14.705], [0.835, 10.354, 14.696], [-0.849, 3.754, 14.643], [-3.447, 6.084, 14.702], [6.53, 8.509, 14.699], [10.333, 0.372, 14.702], [-0.412, 1.854, 13.192], [2.847, 2.713, 13.089], [0.514, 5.148, 13.226], [-1.916, 7.526, 13.243], [-4.201, 9.927, 13.178], [6.023, 3.492, 13.083], [3.76, 5.887, 13.062], [1.428, 8.362, 13.232], [5.082, 0.291, 13.18], [9.285, 4.277, 13.199], [6.928, 6.674, 13.134], [4.664, 9.064, 13.129], [8.401, 1.065, 13.202], [0.0, 0.0, 10.223], [3.253, 0.805, 10.223], [0.93, 3.22, 10.223], [-1.394, 5.635, 10.223], [-3.718, 8.05, 10.223], [6.506, 1.61, 10.223], [4.183, 4.025, 10.223], [1.859, 6.44, 10.223], [-0.465, 8.855, 10.223], [9.76, 2.415, 10.223], [7.436, 4.83, 10.223], [5.112, 7.245, 10.223], [2.788, 9.66, 10.223], [1.394, 1.342, 8.7], [4.648, 2.147, 8.7], [2.324, 4.562, 8.7], [0.0, 6.976, 8.7], [-2.324, 9.391, 8.7], [7.901, 2.952, 8.7], [5.577, 5.366, 8.7], [3.253, 7.781, 8.7], [0.93, 10.196, 8.7], [-0.93, 3.756, 8.7], [-3.253, 6.171, 8.7], [6.506, 8.586, 8.7], [10.224, 0.537, 8.7], [-0.465, 1.878, 7.172], [2.788, 2.683, 7.172], [0.465, 5.098, 7.172], [-1.859, 7.513, 7.172], [-4.183, 9.928, 7.172], [6.042, 3.488, 7.172], [3.718, 5.903, 7.172], [1.394, 8.318, 7.172], [5.112, 0.268, 7.172], [9.295, 4.293, 7.172], [6.971, 6.708, 7.172], [4.648, 9.123, 7.172], [8.366, 1.073, 7.172]]}}, {"contact_thickness": "2 layers", "contact_strains": [0.0364, 0.0364], "area_A2": 42.15, "weight": 0.103, "values": {"electron_barrier_eV": 1.151, "hole_barrier_eV": 0.387, "work_function_of_slab_underside_eV": 5.231, "vacuum_level_change_on_adding_sheet_eV": 1.248, "rigid_work_of_separation_J_per_m2": 0.236, "spacing_between_outer_planes_A": 3.344}, "largest_force_eV_per_A": 0.012, "structure_from_learned_potential": {"cell_A": [[0.0, 6.976, 0.0], [-6.042, -3.488, 0.0], [0.0, 0.0, 33.068]], "symbols": ["Se", "In", "Se", "In", "Se", "Se", "In", "Se", "In", "Se", "Se", "In", "Se", "In", "Se", "S", "S", "S", "S", "Ta", "Ta", "Ta", "Ta", "S", "S", "S", "S", "S", "S", "S", "S", "Ta", "Ta", "Ta", "Ta", "S", "S", "S", "S"], "positions_A": [[-4.251, 5.855, 19.316], [-4.252, 8.175, 20.554], [-4.241, 8.189, 23.064], [-2.229, 7.015, 24.759], [-4.243, 5.853, 26.068], [-0.226, 5.845, 19.326], [-0.213, 8.173, 20.56], [-0.209, 8.187, 23.068], [1.797, 7.018, 24.758], [-0.213, 5.852, 26.066], [-2.225, 9.356, 19.352], [-2.242, 11.682, 20.572], [-2.23, 11.684, 23.078], [-0.211, 10.505, 24.756], [-2.227, 9.341, 26.061], [0.025, 3.524, 16.02], [-3.004, 1.773, 15.999], [0.029, 0.052, 16.004], [-2.985, -1.712, 16.01], [-0.991, 1.789, 14.548], [-4.01, 0.028, 14.552], [-0.977, 5.275, 14.556], [-4.004, 3.527, 14.549], [-5.012, -1.712, 13.102], [-1.989, 0.032, 13.102], [-5.006, 1.775, 13.104], [-1.985, 3.53, 13.103], [0.0, 3.488, 9.905], [-3.021, 1.744, 9.905], [0.0, 0.0, 9.905], [-3.021, -1.744, 9.905], [-1.007, 1.744, 8.446], [-4.028, 0.0, 8.446], [-1.007, 5.232, 8.446], [-4.028, 3.488, 8.446], [-5.035, -1.744, 7.0], [-2.014, 0.0, 7.0], [-5.035, 1.744, 7.0], [-2.014, 3.488, 7.0]]}, "structure_after_dft": {"cell_A": [[0.0, 6.976, 0.0], [-6.042, -3.488, 0.0], [0.0, 0.0, 33.068]], "symbols": ["Se", "In", "Se", "In", "Se", "Se", "In", "Se", "In", "Se", "Se", "In", "Se", "In", "Se", "S", "S", "S", "S", "Ta", "Ta", "Ta", "Ta", "S", "S", "S", "S", "S", "S", "S", "S", "Ta", "Ta", "Ta", "Ta", "S", "S", "S", "S"], "positions_A": [[-4.22, 5.896, 19.27], [-4.216, 8.218, 20.517], [-4.209, 8.207, 23.026], [-2.194, 7.041, 24.71], [-4.209, 5.88, 26.023], [-0.19, 5.887, 19.281], [-0.185, 8.219, 20.518], [-0.181, 8.206, 23.026], [1.833, 7.043, 24.71], [-0.18, 5.878, 26.021], [-2.196, 9.387, 19.284], [-2.208, 11.712, 20.52], [-2.198, 11.698, 23.028], [-0.18, 10.53, 24.707], [-2.193, 9.368, 26.02], [0.011, 3.505, 15.945], [-3.016, 1.754, 15.927], [0.013, 0.026, 15.929], [-3.001, -1.732, 15.935], [-0.997, 1.765, 14.471], [-4.019, 0.01, 14.471], [-0.99, 5.25, 14.472], [-4.015, 3.505, 14.47], [-5.025, -1.729, 13.007], [-2.002, 0.016, 13.01], [-5.021, 1.758, 13.008], [-2.001, 3.507, 13.008], [0.0, 3.488, 10.11], [-3.021, 1.744, 10.11], [0.0, 0.0, 10.11], [-3.021, -1.744, 10.11], [-1.007, 1.744, 8.647], [-4.028, 0.0, 8.647], [-1.007, 5.232, 8.647], [-4.028, 3.488, 8.647], [-5.035, -1.744, 7.183], [-2.014, 0.0, 7.183], [-5.035, 1.744, 7.183], [-2.014, 3.488, 7.183]]}}], "notes_on_the_results": {"notes": ["in the first cell, the contact's top layer has distorted, by up to 0.23 Å, as in a charge density wave that fits this cell or by the sheet's pull, while the slab's bottom was held flat, so the barriers and the step in the vacuum level include any change that this makes in the contact", "the sheet is polar, so its ionisation energy and affinity are those of the side that faces the contact; on the free sheet's far side the vacuum level differs from that side's by +1.36 eV, in r²SCAN"]}, "run_times": ["starting structure from the learned potential PET-MAD, 2 runs (39 to 123 atoms): 24 to 89 s each on 16 vCPUs (AMD EPYC).", "r²SCAN+rVV10 relaxation in our DFT code (123 atoms): 1,117 s on 60 vCPUs (AMD EPYC).", "r²SCAN+rVV10 single point in our DFT code (123 atoms): 206 s on 60 vCPUs (AMD EPYC).", "r²SCAN+rVV10 single points on the whole and its two parts in our DFT code (123 atoms): 169 s on 60 vCPUs (AMD EPYC).", "r²SCAN+rVV10 relaxation in our DFT code (39 atoms): 162 s on 16 vCPUs (AMD EPYC).", "r²SCAN+rVV10 single point in our DFT code (39 atoms): 76 s on 16 vCPUs (AMD EPYC).", "r²SCAN+rVV10 single points on the whole and its two parts in our DFT code (39 atoms): 57 s on 16 vCPUs (AMD EPYC)."]}